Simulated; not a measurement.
{"formula": "Sr2CaTeO6", "space_group": "P2_1/c", "property": "elastic stiffness", "method": {"name": "r²SCAN, from the stresses under strains of about 1% with the atoms relaxed, at 0 K", "program": "dft", "known_error": "In our tests of r²SCAN on semiconductors and insulators without moments, the bulk modulus was typically 6% from the measured one (167 crystals), and the shear modulus 4%, mostly too high (57)."}, "notes": ["The constants are the independent ones, in Voigt's notation, with x along a and y in the plane of a and b.", "The first three moduli are a polycrystal's, as Hill's means of Reuss's and Voigt's bounds, and they give the sound speeds and the Debye temperature. The hydrostatic bulk modulus is a single crystal's, in the limit of zero pressure. The minimum conductivity is Cahill's estimate of what vibrations alone would carry in the same solid fully disordered, at high temperature, and isn't the crystal's.", "An elastically stable crystal can still have unstable vibrations.", "The values leave out spin–orbit coupling.", "The remaining notes are on the crystal's structure and ground state.", "The gap in r²SCAN is typically 20 to 30% too narrow, by our tests."], "values": {"bulk_modulus_GPa": 121, "shear_modulus_GPa": 64.6, "young_modulus_GPa": 165, "poisson_ratio": 0.27, "elastically_stable": true, "elastic_constants_GPa": {"C11": 202, "C12": 96.3, "C13": 76.3, "C22": 189, "C23": 65.2, "C33": 224, "C44": 67.8, "C55": 61.2, "C66": 73.8, "C15": -1.7, "C25": 7.6, "C35": -9.7, "C46": 5.9}, "density_g_per_cm3": 5.23, "hydrostatic_bulk_modulus_GPa": 121, "bulk_modulus_bounds_GPa": [121, 121], "shear_modulus_bounds_GPa": [63.5, 65.7], "universal_anisotropy_index": 0.18, "bulk_over_shear_modulus": 1.87, "young_moduli_along_x_y_z_GPa": [144, 137, 188], "linear_compressibilities_along_x_y_z_per_TPa": [2.43, 3.11, 2.73], "longitudinal_sound_speed_km_per_s": 6.3, "transverse_sound_speed_km_per_s": 3.52, "mean_sound_speed_km_per_s": 3.91, "debye_temperature_K": 484, "minimum_lattice_thermal_conductivity_W_per_m_K": 1.3}, "structure": {"cell": {"a": 5.795, "b": 5.858, "c": 10.037, "beta": 125.04}, "sites": [["Sr", "4e", 0.258, 0.0362, 0.7499], ["Ca", "2a", 0, 0, 0], ["Te", "2d", 0.5, 0, 0.5], ["O", "4e", 0.1958, 0.0226, 0.2723], ["O", "4e", 0.273, 0.6927, 0.0379], ["O", "4e", 0.3551, 0.2342, 0.0435]], "relaxed_in": "r²SCAN", "starting_structure": "a measured one from the Crystallography Open Database"}, "ground_state": {"method": "r²SCAN", "program": "dft", "energy_above_hull_meV_per_atom": 0, "magnetic_order": "none"}, "run_times": {"this_property": ["r²SCAN relaxation in a fixed cell for the elastic constants, 9 runs (20 atoms, 72 k-points): from 10 s (1 step) to 26 s (4 steps) on 16 vCPUs, summing to 2.6 min."]}}